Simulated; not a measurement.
{"film": "amorphous Ga–Zn oxide (Ga:Zn = 1:1)", "defect": "one H in an oxygen vacancy", "method": "Plane-wave PAW DFT in VASP 6.6.1, with the potentials In_d, Ga_d_GW, Zn, O and H, at 450 eV, in a periodic amorphous cell of about 72 metal atoms, made self-consistent at the one k-point (¼, ¼, ¼). Each run begins with a rough one in PBEsol, which in a charged cell gives a BRMIX warning, as it starts from neutral atoms. Every run is a single point at a structure that r²SCAN relaxed in our DFT code, in a cell that a learned potential had quenched. A defect's structure is a minimum from a search about one site. It needn't be the lowest there, nor its charge the stable one. The cell has one defect for about 100 O, and a uniform background cancels any charge. Its O are matched to the perfect film's by the least movement, which also names any vacant site, and a distance from the defect is from the nearest of that site and its H. r²SCAN and LAK are meta-GGAs, and HSE06 is a screened hybrid. A quadrupole coupling, as NMR sees it, is C_Q = eQV_zz/h, where V_zz is the largest principal value in size of the electric field gradient at the nucleus, with the atoms at rest and no spin. η is that tensor's asymmetry, from 0 to 1, and near 1 the sign of C_Q means little. Q is 2.85783 for ²H, −25.58 for ¹⁷O, 772 for ¹¹⁵In, 107 for ⁷¹Ga and 122 for ⁶⁷Zn, in mb (Pyykkö, Mol. Phys. 116, 1328, 2018), the last good to 8%. The cores are frozen, so their polarisation is left out. The atoms described are any H, any hydroxyl's O, the nearest metal to any H on metal and, where electrons are trapped, the nearby metal or pair of metals whose spheres gain most s electrons in r²SCAN. Beside an H, those must also match the metals that hold the electrons in our DFT code. If that leaves no O or no metal, the most changed one is added, which is that within 4 Å whose 1s level the defect moves most, up or down. In, Ga and Zn count as bonded to O within 2.65, 2.35 and 2.5 Å, and to H within 2.45, 2.2 and 2.25, and H to O within 1.3.", "film's_making": "The film is modelled by 8 cubic, periodic and stoichiometric cells of 162 atoms, with no surface and no hydrogen of their own. A learned potential cooled each from a melt, at 10 K/ps from 1,900 to 700 K, at no pressure. r²SCAN relaxed the cells to zero pressure, though a cube keeps a shear stress of about 1 GPa, and aged them: it put a vacancy (neutral, and +2) or a proton at each O, or a hydride beside each metal atom, relaxed, undid that and relaxed again, and kept any form that was over 0.04 eV lower with no O–O or metal–metal bond. A wider search can still find lower ones. A sputtered or ALD film isn't made so, and its structure may differ.", "known_errors": "Against PySCF's r²SCAN with all electrons in 11 small molecules, the gradients at In, Ga and Zn were on average 10 to 12% too small with the usual potentials, and 2 to 4% with semicore ones, which free the next s and p shells. With either they were about 4% too small at O, and 3% too large at H. In four cells of amorphous InGaZnO₄, semicore potentials raised In's by 10%, Ga's by 9% and Zn's by 4%. No value here is corrected for that. In five defects' cells with the usual potentials, a cutoff of 600 eV or four k-points moved an element's in r²SCAN by under 1% on average. No larger cell was tried, and no second code has repeated a film.", "lab_check": "Against seven measured couplings of Zn, Ga and O in crystalline oxides and hydroxides, r²SCAN's median miss was 20%, which misses our bar of 15%, LAK's 20% and HSE06's 18%. r²SCAN's were 20 to 26% too small at three Ga, 43% at the one Zn, and up to 17% too large at three O. With semicore potentials, which we tried afterwards, its median miss was 18%. We found none at In or H, or in a film.", "series": "Quadrupole couplings: single H atoms in oxygen vacancies in amorphous Ga–Zn oxide (Ga:Zn = 1:1)", "cell": {"name": "cell 5, site 79", "atoms_with_no_defect": "Ga36 Zn36 O90", "side_Å": 12.7, "film's_density_g/cm³": 5.17}, "charge": "+1", "hydrogen_is": "H on metal", "metals_about_the_vacant_site_in_the_perfect_film": "Ga3", "atoms_within_4_Å_of_the_defect_or_described_below,_by_their_numbers_in_this_cell,_xyz_in_Å": "the vacant site: 0.35 0.27 -0.15; H 161: 0.00 0.00 0.00; Ga 32: -1.51 0.35 0.01; Ga 10: 1.52 2.32 0.11; O 93: 1.27 1.33 1.98; O 125: 1.06 2.37 -1.67; Ga 15: 1.58 -1.24 -2.19; O 81: 0.59 -2.46 -1.28; O 140: -1.95 1.43 -1.48; Zn 61: -0.38 1.51 -2.65; O 144: -2.17 1.21 1.50; O 85: -2.87 -0.86 -0.55; O 159: 2.98 -0.18 -1.64; O 124: 0.46 -0.23 -3.29; O 83: -2.07 -1.64 1.85; Zn 64: 0.73 -0.25 3.14; O 115: 0.36 3.53 0.85; O 129: 3.31 2.29 0.40; Zn 41: 4.05 -0.65 0.06; Ga 33: 0.36 2.92 2.60; Zn 44: 3.25 1.54 2.23; Zn 57: 1.90 -3.46 -0.26; O 113: 3.27 -2.33 0.53; Ga 22: -3.17 -2.35 0.56", "nuclei": [{"nucleus": "²H of atom 161", "is": "an H on metal", "neighbours_(and_how_many_O_each_metal_has)": "Ga at 1.55 Å (3 O); nearest O at 2.71 and 2.83 Å", "C_Q_MHz": {"r²SCAN": 0.078, "LAK": 0.081, "HSE06": 0.078}, "η": {"r²SCAN": 0.02, "LAK": 0.02, "HSE06": 0.02}}, {"nucleus": "¹⁷O of atom 93", "is": "the most changed O within 4 Å", "neighbours_(and_how_many_O_each_metal_has)": "Ga at 1.93 Å (4 O), Zn at 2.00 Å (4 O), Zn at 2.04 Å (4 O), Ga at 2.14 Å (4 O)", "from_the_defect_Å": 2.56, "in_the_perfect_film": "Ga at 1.88 Å (4 O), Zn at 1.94 Å (4 O), Zn at 1.95 Å (4 O), Ga at 2.32 Å (5 O)", "moved_from_there_Å": 0.29, "in_the_perfect_film_in_r²SCAN": {"C_Q_MHz": 2.6, "η": 0.95}, "C_Q_MHz": {"r²SCAN": 1.88, "LAK": 1.79, "HSE06": 1.94}, "η": {"r²SCAN": 0.3, "LAK": 0.34, "HSE06": 0.31}}, {"nucleus": "⁷¹Ga of atom 32", "is": "the nearest metal to an H on metal", "neighbours": "O at 1.84, 1.89 and 1.90 Å; H at 1.55 Å; nearest metal Ga at 2.90 Å", "from_the_defect_Å": 1.55, "in_the_perfect_film": "O at 1.82, 1.85, 1.88 and 1.90 Å; nearest metal Ga at 2.93 Å", "moved_from_there_Å": 0.09, "in_the_perfect_film_in_r²SCAN": {"C_Q_MHz": 10.9, "η": 0.68}, "C_Q_MHz": {"r²SCAN": -26.8, "LAK": -26.6, "HSE06": -27.2}, "η": {"r²SCAN": 0.58, "LAK": 0.6, "HSE06": 0.59}}], "other_atoms_within_4_Å": {"columns": "the atom (and its neighbours), its distance from the defect in Å, C_Q in MHz in the perfect film in r²SCAN, the same here in r²SCAN, LAK and HSE06, and η here in r²SCAN", "rows": ["Ga 10 (4 O, was 5 O) 2.37 12.6 40.9 41.1 42.4 0.40", "O 125 (Ga2Zn) 2.69 5.53 6.52 6.15 6.70 0.47", "Ga 15 (4 O) 2.82 -9.1 -19.9 -19.9 -20.8 0.75", "O 81 (GaZn2) 2.83 5.27 4.67 4.43 4.74 0.70", "O 140 (Ga2Zn2, was GaZn2) 2.84 2.80 1.30 -1.25 1.38 0.93", "Zn 61 (4 O) 2.88 22.7 13.4 13.6 13.5 0.36", "O 144 (Ga2Zn) 2.90 4.75 4.73 4.38 4.95 0.81", "O 85 (Ga3) 3.05 5.17 5.16 4.77 5.40 0.55", "O 159 (Ga2Zn) 3.05 5.80 5.91 5.57 6.06 0.48", "O 124 (GaZn3) 3.18 3.78 4.23 3.92 4.42 0.84", "O 83 (Ga2Zn) 3.23 -2.99 -3.22 -3.01 -3.37 0.21", "Zn 64 (4 O) 3.24 32.4 29.1 29.7 29.4 0.27", "O 115 (Ga2Zn) 3.41 4.89 4.72 4.36 4.94 0.02", "O 129 (GaZn2) 3.62 -4.35 -4.31 -4.04 -4.48 0.48", "Zn 41 (4 O) 3.81 -22.7 -30.0 -30.4 -31.2 0.84", "Ga 33 (4 O) 3.82 22.9 23.8 23.9 24.8 0.57", "Zn 44 (4 O) 3.96 20.2 -17.0 -17.2 -17.6 0.88", "Zn 57 (4 O) 3.96 13.4 -13.0 -13.2 -13.4 0.91", "O 113 (GaZn2) 3.96 5.03 5.09 4.69 5.28 0.13", "Ga 22 (4 O) 3.99 16.9 15.0 15.0 15.8 0.82"]}, "run_times": ["r²SCAN ground state, with core levels and field gradients, in VASP, 2 runs (162 atoms): 443 to 818 s each on 16 vCPUs (AMD EPYC).", "LAK ground state, with core levels and field gradients, in VASP (162 atoms): 676 s on 16 vCPUs (AMD EPYC).", "HSE06 ground state, with core levels and field gradients, in VASP (162 atoms): 3,402 s on 16 vCPUs (AMD EPYC)."]}